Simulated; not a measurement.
{"formula": "Zn2Al3CrO8", "space_group": "R-3m", "property": "band gap and magnetic moments under pressure", "method": {"name": "r²SCAN+U (U = 1 eV on Cr), from cells of slightly less and more volume with the shape and atoms relaxed, at 0 K", "program": "dft", "known_error": "In our tests of r²SCAN on nine mostly stiff crystals without moments, the gap's dE/d ln V was on average 1.0 eV from the measured one and its dE/dP 7 meV per GPa, though a soft crystal's error per GPa can be many times that, and those tests say nothing of a magnet's slopes."}, "notes": ["The remaining notes are on the crystal's structure and ground state.", "In our tests on oxides, the gap in r²SCAN with a U missed measured ones by 0.5 eV on average, and was about as often too wide as too narrow.", "r²SCAN+U can choose the wrong magnetic order, or give one to a crystal that really has none."], "values": {"gap_slope_with_pressure_meV_per_GPa": 10.7, "gap_slope_with_log_volume_eV": -2.23, "least_direct_gap_slope_with_log_volume_eV": -2.23, "log_moment_slope_with_log_volume": 0.13, "hydrostatic_bulk_modulus_GPa": 209}, "structure": {"cell": {"a": 5.728, "c": 14.258}, "sites": [["Zn", "6c", 0, 0, 0.3739], ["Al", "9d", 0.5, 0, 0.5], ["Cr", "3a", 0, 0, 0], ["O", "6c", 0, 0, 0.2362], ["O", "18h", 0.1505, 0.8495, 0.0917]], "relaxed_in": "r²SCAN+U (U = 1 eV on Cr)", "starting_structure": "a calculated one, made by putting other elements into a structure from the Materials Project or the Crystallography Open Database and relaxing it with the learned potential PET-OMat"}, "ground_state": {"method": "r²SCAN+U", "program": "dft", "energy_above_hull_meV_per_atom": 2, "band_gap_eV": 3.85, "magnetic_order": "antiferromagnetic"}, "notes_on_the_results": {"notes": ["With 2% less and more volume (steps of 0.02 in ln V), and the shape and atoms relaxed, in the same magnetic order, the pressure changes by +4.35 and −4.00 GPa, which is a bulk modulus of 209 GPa. Each 1% of volume changes a by 0.35% and c by 0.30%.", "The r²SCAN+U gap changes by +45 meV when squeezed and by −45 meV when stretched, so dE/d ln V is −2.23 eV and dE/dP is 10.7 meV per GPa.", "The gap stays direct, so the least direct gap has nearly the same slope.", "The integral of the spin density's size, which is 0.23 μB per atom, changes by −0.25% when squeezed and by +0.26% when stretched, so d ln m/d ln V is 0.13."]}, "run_times": {"this_property": ["r²SCAN+U relaxation in a fixed cell, 7 runs (28 atoms, 150 k-points, spin-polarised): from 22 s (2 steps) to 43 s (3 steps) on 16 vCPUs (AMD EPYC), summing to 4.0 min.", "r²SCAN+U single point with band energies, 3 runs (28 atoms, 150 k-points, bands at 59 k-points, spin-polarised): 26 to 33 s each on 16 vCPUs (AMD EPYC), summing to 86 s.", "Together these used 87 vCPU-minutes."]}}